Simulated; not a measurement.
{"formula": "Sr2MnRh4Sb3", "space_group": "P-4m2", "property": "Mössbauer parameters", "of": {"nucleus": "121Sb"}, "method": {"name": "r²SCAN", "program": "dft", "known_error": "In our tests its isomer shifts missed 16 measured ones by 0.5 mm/s on average, and its quadrupole couplings missed 83 measured ones of various elements, three of them Sb's, by 10% in the median."}, "notes": ["The parameters are for atoms at rest. Velocities are for the γ ray of 37.13 keV. The coupling is eQVzz, for the ground level's tabulated quadrupole moment Q of −543 mb (Stone, IAEA, INDC(NDS)-0833, 2021). A site's number counts its element's sites in the structure's order.", "The hyperfine field rests on the calculated magnetic order, leaves out its orbital and dipolar parts, and isn't given as a value. At Sb in Pd₂MnSb it was 15% too large (Phys. Rev. C 13, OSTI 7362589).", "The isomer shift is against InSb, from the density at the nucleus by a straight line that is fitted to the measured shifts of 16 sites. In our tests that line put InSb itself at +0.47 mm/s, and not at zero. How well it ranks similar crystals hasn't been tested.", "Spin–orbit coupling is left out, which can move the gradients at and beside Sb. In our tests it moved some heavy elements' by next to nothing, and Bi's in Bi₂Se₃ by over half.", "The gradients are those of the magnetic state, whose order, uneven filling of the orbitals or slight distortion can give a site a gradient or an asymmetry that the structure's symmetry forbids.", "The remaining notes are on the crystal's structure and ground state.", "r²SCAN can give a metal moments that are too large, or that the real one lacks, and can choose the wrong order."], "values": {"sites": {"Sb1": {"isomer_shift_mm_per_s": 2.16, "quadrupole_coupling_mm_per_s": 2.72, "Vzz_1e21_V_per_m2": -6.21, "asymmetry": 0, "Vzz_axis": "along c", "contact_hyperfine_field_T": null}, "Sb2": {"isomer_shift_mm_per_s": 1.82, "quadrupole_coupling_mm_per_s": 2.97, "Vzz_1e21_V_per_m2": -6.77, "asymmetry": 0.39, "Vzz_axis": "along c (towards a neighbouring Rh)", "contact_hyperfine_field_T": null}}, "mean_isomer_shift_mm_per_s": 1.93}, "structure": {"cell": {"a": 4.421, "c": 10.858}, "sites": [["Sr", "2g", 0, 0.5, 0.2471], ["Mn", "1a", 0, 0, 0], ["Rh", "1c", 0.5, 0.5, 0.5], ["Rh", "1d", 0, 0, 0.5], ["Rh", "2g", 0, 0.5, 0.8738], ["Sb", "1b", 0.5, 0.5, 0], ["Sb", "2g", 0, 0.5, 0.6334]], "relaxed_in": "r²SCAN", "starting_structure": "a calculated one from the Alexandria database"}, "ground_state": {"method": "r²SCAN", "program": "dft", "energy_above_hull_meV_per_atom": 3, "magnetic_order": "antiferromagnetic"}, "notes_on_the_results": {"notes": ["At Sb1 the calculation gives a contact hyperfine field of zero.", "At Sb2 the calculation gives a contact hyperfine field of zero.", "By Löwdin's projections, Sb1's valence shell holds 1.48 s and 3.58 p electrons, of which the p orbital along the axis of Vzz holds 1.21 electrons, and the two across it 1.19 each on average; Sb2's valence shell holds 1.46 s and 3.41 p electrons, of which the p orbital along the axis of Vzz holds 1.15 electrons, and the two across it 1.13 each on average. These counts move charge from anions to cations, so they compare only between sites with like neighbours, and to about 0.03 electron. In our tests an imbalance of under 0.2 electron followed the gradient poorly. In a few test crystals an s electron was worth about −19 mm/s of shift, and a p electron +1."]}, "run_times": {"this_property": ["r²SCAN single point with electric field gradients, 2 runs (20 atoms, spin-polarised): 43 s (243 k-points) and 83 s (512 k-points) on 16 vCPUs (AMD EPYC).", "r²SCAN single point (20 atoms, 243 k-points, spin-polarised): 58 s on 16 vCPUs (AMD EPYC).", "Together these used 49 vCPU-minutes."]}}